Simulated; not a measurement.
{"property": "how strain changes a hop's barrier", "host": "hcp Ru", "formula": "Ru", "defect": "Ge on a site of Ru paired with a vacancy of Ru", "symbol": "Ge_Ru–v_Ru", "method": "Plane-wave PAW DFT, in a supercell of 96 sites with 4×4×4 k-points, Methfessel–Paxton smearing of 0.2 eV and the defect's own symmetry, at 0 K and without vibrations, dispersion or spin–orbit coupling. The starts are the lowest form and the highest saddle of the lowest path for long-range travel that a search with elastic bands had found in r²SCAN, without strain and with an older build. That path keeps the vacancy within 3.8 Å of the guest. PBEsol relaxed the atoms to 0.005 eV/Å without strain, and to 0.01 at each strain of the series. The saddle, to twice those forces, came from a minimum-mode search on 2×2×2 k-points that tested its curvature and order once but not its ends, and was mostly followed by relaxations across that mode and our own Newton steps along it. r²SCAN and RPBE each moved the atoms again, without strain. Each method has its own lattice and elastic constants, and its cutoff's middle is 390 eV in PBEsol, 450 eV in r²SCAN and 390 eV in RPBE. Each relaxed cell was searched for lower electronic states of that symmetry. A strained one starts from the unstrained structure and magnetic order, so another form may come lower under strain. Dipoles come from the stress less the perfect supercell's, averaged over the defect's own symmetry.", "known_error": "This kind missed its check against measurements. The main methods missed five measured migration volumes, all small and four of them in metals, by 93% of their mean size on average, and one in its sign. PBEsol came within 15% on average of ten activation volumes of diffusion in Cu, Ag, Au and Al, but those are mostly the vacancy's formation. Five interstitials' anisotropies at rest in bcc metals came within 4% on average, though four were measured only as one range. No compound or saddle's anisotropy was checked. The k-mesh suits the barrier and the migration volume, in which its error mostly cancels, but is coarse for each state's own relaxation volume and dipole. ", "definitions": "Strain and stress are positive in tension. The conventional cell's a lies along x and its b in the plane of x and y, and tensors are listed as xx, yy, zz, yz, xz and xy. The elastic dipole is minus the formation energy's slope in the strain, with the atoms' chemical potentials fixed. The relaxation volume is that energy's slope in the pressure, where 1 Å³ is 6.24 meV/GPa. It's the crystal's change of volume at a fixed number of sites. An atom's listed neighbours are only its nearest, and may leave out bonds that are over about a tenth longer. So these volumes and the series leave out the new site that a vacancy's atom may take elsewhere, which its formation volume and enthalpy would include. The barrier is the saddle's energy over the lowest form's, which needn't lie beside it, and leaves out the defect's formation. The migration dipole is the saddle's less the mean over the lowest form's orientations, and a positive migration volume means that pressure raises the barrier. Under biaxial strain the crystal is a film on the named plane with a free face, and under uniaxial stress a bar along the named direction with free sides, both by linear elasticity. Slopes are for the printed orientation under each equivalent plane or direction. The series takes at each sign the one that lowers the energy most, as if the defect could turn, and does so for the form and the saddle separately, so it gives the easiest copy of this hop, which needn't be enough for long-range travel. The barrier's slopes hold only while a strain splits the lowest form's orientations by less than kT.", "notes": ["In this host the slopes under biaxial strain or uniaxial stress may depend on the k-mesh. In three of eight repeats on a finer k-mesh in non-cubic metals, a single defect's slope under biaxial strain or uniaxial stress moved by 12 to 17%, while its volume held.", "Another form lay within 0.15 eV of the lowest, and could fall below it under strain.", "Another path's top lay within 0.15 eV of this saddle, and could come lower under strain."], "host_crystal": {"space_group": "P6_3/mmc", "a_b_c_Å": {"PBEsol": [2.691, 2.691, 4.247], "r²SCAN": [2.704, 2.704, 4.262], "RPBE": [2.734, 2.734, 4.312]}, "volume_per_atom_Å3": {"PBEsol": 13.32, "r²SCAN": 13.49, "RPBE": 13.96}, "bulk_modulus_GPa": {"PBEsol": 347, "r²SCAN": 338, "RPBE": 296}, "elastic_constants_in_PBEsol_GPa": {"C11": 630, "C12": 203, "C13": 189, "C33": 711, "C44": 209, "C66": 214}}, "lowest_form": {"structure_in_PBEsol": {"point_group_within_0.04_Å": "m", "in_words": "One Ge has 11 Ru at 2.60 to 2.77 Å, and lies on a site of Ru, which in the perfect crystal has 12 neighbours at a mean 2.66 Å. A site of Ru, which in the perfect crystal has 12 neighbours at a mean 2.66 Å, is empty, with 1 Ge at 2.54 Å and 11 Ru at 2.60 to 2.69 Å from its middle.", "nearest_atoms_Å": ["Ge -0.65 0.37 -1.02", "Ru -0.69 1.95 1.05", "Ru 0.65 -1.90 3.14", "Ru 1.97 0.38 3.14", "Ru -2.03 -0.38 1.05", "Ru -0.67 0.39 3.15", "Ru 0.66 -1.92 -1.09", "Ru 1.99 0.39 -1.09", "Ru 0.65 -0.38 -3.26", "Ru 1.99 -2.70 1.03", "Ru 3.34 -0.38 1.03", "Ru 2.00 1.95 1.03", "Ru -0.69 -2.71 1.03", "Ru 0.67 2.74 -1.09", "Ru -2.04 -1.95 -1.09", "Ru -0.70 1.95 -3.24", "Ru -2.04 -0.37 -3.24", "Ru -2.06 2.75 -1.10", "Ru -3.42 0.41 -1.10"]}, "Bader_charges_and_volumes_in_PBEsol": "Ge +0.24 e and 13.3 Å³", "elastic_dipole_eV": {"PBEsol": [-8.2, -7.8, -4.1, -0.3, 0.5, 0.4], "r²SCAN": [-8.1, -7.6, -4.0, -0.3, 0.6, 0.4], "RPBE": [-6.7, -6.3, -2.8, -0.2, 0.4, 0.3]}, "relaxation_volume_Å3": {"PBEsol": -3.1, "r²SCAN": -3.2, "RPBE": -2.9}}, "saddle": {"structure_in_PBEsol": {"point_group_within_0.04_Å": "m", "in_words": "One Ge has 8 Ru at 2.39 to 2.68 Å, and lies 0.19 Å from a site of Ru, which in the perfect crystal has 12 neighbours at a mean 2.66 Å. One Ru lies between the sites, with 1 Ge at 2.39 Å and 3 Ru at 2.41 to 2.52 Å. A site of Ru, which in the perfect crystal has 12 neighbours at a mean 2.66 Å, is empty, with 10 Ru at 2.55 to 2.87 Å and 1 Ge at 2.79 Å from its middle. A second has the same distances.", "nearest_atoms_Å": ["Ge -0.61 -0.35 -1.68", "Ru 0.28 0.16 0.49", "Ru 2.36 1.36 0.58", "Ru -0.54 -0.31 2.81", "Ru -1.89 -1.09 -3.71", "Ru -1.90 -1.10 0.65", "Ru 2.12 -0.29 2.65", "Ru 0.81 1.99 2.65", "Ru -1.81 2.03 -1.50", "Ru 0.85 -2.59 -1.50", "Ru 0.85 -1.06 -3.69", "Ru -0.49 1.27 -3.69", "Ru 2.19 -0.27 -1.48", "Ru 0.86 2.02 -1.48", "Ru -1.82 2.03 2.71", "Ru 0.85 -2.60 2.71", "Ru -3.24 -0.29 -1.52", "Ru -1.87 -2.66 -1.52", "Ru -3.18 1.27 0.60", "Ru -0.49 -3.39 0.60"]}, "Bader_charges_and_volumes_in_PBEsol": "Ge +0.26 e and 12.1 Å³; Ru -0.01 e and 16.3 Å³", "elastic_dipole_eV": {"PBEsol": [0.4, -6.4, -1.0, -1.1, -1.9, 5.9], "r²SCAN": [0.6, -5.7, -0.8, -1.0, -1.8, 5.4], "RPBE": [1.2, -4.8, 0.2, -1.0, -1.8, 5.2]}, "relaxation_volume_Å3": {"PBEsol": -1.1, "r²SCAN": -1.0, "RPBE": -0.6}}, "hop": {"largest_moves_between_its_ends": "Ru by (1.4, -2.3, 0.0) Å", "barrier_eV": {"PBEsol": 2.13, "r²SCAN": 2.05, "RPBE": 1.9}, "migration_dipole_eV": {"PBEsol": [8.4, 1.6, 3.1, -1.1, -1.9, 5.9], "r²SCAN": [8.4, 2.2, 3.2, -1.0, -1.8, 5.4], "RPBE": [7.7, 1.8, 2.9, -1.0, -1.8, 5.2]}, "migration_volume_Å3": {"PBEsol": 2.0, "r²SCAN": 2.2, "RPBE": 2.3}, "slopes_of_the_barrier": {"meV_per_%_of_biaxial_strain": {"(0 0 1)": {"PBEsol": -83, "r²SCAN": -89, "RPBE": -80}}, "meV_per_%_of_strain_under_uniaxial_stress": {"[1 0 0], [1 1 0]": {"PBEsol": -73, "r²SCAN": -72, "RPBE": -67}, "[0 1 0]": {"PBEsol": 55, "r²SCAN": 46, "RPBE": 45}}}, "classical_rates_with_an_assumed_prefactor_of_1e13_per_s": {"at_400_°C": {"log10_of_hops_per_s": {"PBEsol": -2.9, "r²SCAN": -2.3, "RPBE": -1.3}, "factor_at_1_GPa_of_pressure": {"PBEsol": 0.8, "r²SCAN": 0.79, "RPBE": 0.78}, "range_of_the_methods_in_decades": 1.7}}}, "agreement_of_the_methods": "Each of the defect's volumes and slopes has 3 methods. Of the 6 that aren't close to zero, they agree on every sign, and their range is a median 10% of the largest size.", "series_in_PBEsol": {"hydrostatic_pressure": {"volume_change_%": [-1.5, 0.0, 1.5], "pressure_GPa": [5.41, 0.0, -5.01], "lowest_form": {"mean_distance_from_Ge_to_its_11_nearest_Ru_Å": [2.671, 2.688, 2.705], "mean_distance_from_an_empty_site_of_Ru_to_its_neighbours_Å": [2.625, 2.643, 2.661]}, "saddle": {"mean_distance_from_Ge_to_its_8_nearest_Ru_Å": [2.573, 2.588, 2.604], "mean_distance_from_an_empty_site_of_Ru_to_its_neighbours_less_any_that_has_left_its_site_Å": [2.669, 2.686, 2.702]}, "barrier_eV": [2.195, 2.128, 2.062]}, "biaxial_strain_on_(0 0 1)": {"strain_%": [-2.0, -1.0, 0.0, 1.0, 2.0], "stress_GPa": [-16.55, -7.79, 0.0, 6.87, 12.88], "volume_change_per_unit_strain": 1.47, "lowest_form": {"mean_distance_from_Ge_to_its_11_nearest_Ru_Å": [2.655, 2.671, 2.688, 2.705, 2.724], "mean_distance_from_an_empty_site_of_Ru_to_its_neighbours_Å": [2.611, 2.627, 2.643, 2.659, 2.675]}, "saddle": {"mean_distance_from_Ge_to_its_8_nearest_Ru_Å": [2.563, 2.575, 2.588, 2.602, 2.615], "mean_distance_from_an_empty_site_of_Ru_to_its_neighbours_less_any_that_has_left_its_site_Å": [2.658, 2.672, 2.686, 2.7, 2.714]}, "barrier_eV": [2.272, 2.206, 2.128, 2.04, 1.943]}, "uniaxial_stress_along_[1 0 0]_unless_another_is_named": {"strain_%": [-1.0, 0.0, 1.0], "stress_GPa": [-5.65, 0.0, 5.15], "volume_change_per_unit_strain": 0.54, "lowest_form": {"direction": ["[1 0 0]", null, "[1 1 0]"], "mean_distance_from_Ge_to_its_11_nearest_Ru_Å": [2.681, 2.688, 2.693], "mean_distance_from_an_empty_site_of_Ru_to_its_neighbours_Å": [2.637, 2.643, 2.649]}, "saddle": {"direction": ["[0 1 0]", null, "[1 0 0]"], "mean_distance_from_Ge_to_its_8_nearest_Ru_Å": [2.579, 2.588, 2.591], "mean_distance_from_an_empty_site_of_Ru_to_its_neighbours_less_any_that_has_left_its_site_Å": [2.682, 2.686, 2.691]}, "barrier_eV": [2.073, 2.128, 2.06]}}, "run_times": ["PBEsol relaxation and search for lower states of the perfect supercell, in the DFT code (96 atoms): 56 s on 32 vCPUs (AMD EPYC).", "PBEsol relaxation and search for lower states, in the DFT code (95 atoms): 253 s on 32 vCPUs (AMD EPYC).", "PBEsol relaxations and searches for lower states under strain of the perfect supercell, in the DFT code, 5 runs (96 atoms): 111 to 219 s each on 32 vCPUs (AMD EPYC).", "PBEsol relaxations and searches for lower states under strain, in the DFT code, 3 runs (95 atoms): 573 to 1,400 s each on 32 vCPUs (AMD EPYC).", "PBEsol saddle search, in the DFT code (95 atoms): 347 s on 32 vCPUs (AMD EPYC).", "PBEsol saddle search and search for lower states, in the DFT code (95 atoms): 326 s on 32 vCPUs (AMD EPYC).", "PBEsol saddle searches and searches for lower states under strain, in the DFT code, 3 runs (95 atoms): 601 to 1,170 s each on 32 vCPUs (AMD EPYC).", "r²SCAN relaxation and search for lower states of the perfect supercell, in the DFT code (96 atoms): 87 s on 32 vCPUs (AMD EPYC).", "r²SCAN relaxation and search for lower states, in the DFT code (95 atoms): 546 s on 32 vCPUs (AMD EPYC).", "r²SCAN saddle search and search for lower states, in the DFT code (95 atoms): 790 s on 32 vCPUs (AMD EPYC).", "RPBE relaxation and search for lower states of the perfect supercell, in the DFT code (96 atoms): 60 s on 32 vCPUs (AMD EPYC).", "RPBE relaxation and search for lower states, in the DFT code (95 atoms): 441 s on 32 vCPUs (AMD EPYC).", "RPBE saddle search and search for lower states, in the DFT code (95 atoms): 329 s on 32 vCPUs (AMD EPYC)."]}